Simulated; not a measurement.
{"formula": "ZnGaPS", "space_group": "R3m", "property": "band gap", "method": {"name": "HSE06, without phonons or spin–orbit coupling, but for the values that name the coupling", "program": "dft", "known_error": "In our tests on 150 semiconductors to which it gave 1 to 4 eV, HSE06 missed the measured gap by 0.3 eV on average, and was up to about 1 eV too narrow in ionic ones."}, "notes": ["Coordinates of k are in the reciprocal axes of the conventional cell."], "structure": {"cell": {"a": 3.834, "c": 18.833}, "sites": [["Zn", "3a", 0, 0, 0], ["Ga", "3a", 0, 0, 0.4972], ["P", "3a", 0, 0, 0.1242], ["S", "3a", 0, 0, 0.6218]], "relaxed_in": "r²SCAN", "starting_structure": "a calculated one from the Materials Project"}, "values": {"band_gap_eV": 2.78, "gap_type": "indirect", "valence_top_at": "Γ", "conduction_bottom_at": "zone-boundary point k = (0, 0.5, 1)", "least_direct_gap_eV": 2.85, "least_direct_gap_at": "Γ", "band_gap_with_spin_orbit_eV": 2.75}, "ground_state": {"method": "r²SCAN", "program": "dft", "energy_above_hull_meV_per_atom": 25, "band_gap_eV": 2.28, "magnetic_order": "none"}, "notes_on_the_results": {"notes": ["The gap with spin–orbit coupling is HSE06's, less the 0.03 eV that the coupling takes from the gap in r²SCAN on this structure."]}, "run_times": {"this_property": ["HSE06 single point (4 atoms, 108 k-points): 5 s on 16 vCPUs (AMD EPYC).", "r²SCAN+SOC single point with band energies (4 atoms, 108 k-points, with a search for the band edges): 32 s on 4 vCPUs (AMD EPYC).", "Together these used 3.5 vCPU-minutes.", "Of these, the runs added for a study of the band edges with spin–orbit coupling used 2.1 vCPU-minutes."]}}